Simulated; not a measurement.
{"formula": "MnNi4", "space_group": "Immm", "property": "orbital make-up of the electronic states", "method": {"name": "r²SCAN, with Löwdin's projections of the states", "program": "our DFT code", "known_error": "In our tests on 61 crystals, our DFT code and VASP agreed within 0.05 eV on a centre and 1 point on a share nine times in ten, but another choice of orbitals often changes a share by 10 to 60% of itself, and typically moves a centre by 0.1 eV, or by 0.3 for an early metal's d and 0.7 for a metal's p."}, "notes": ["Our DFT code projects the states on free atoms' orbitals, made orthogonal by Löwdin's method, and our own script averages over energy, so counts and shares are approximate.", "A shell's centre is the mean energy of the middle 80% of its filled states, over all its element's atoms, and its marks are the means around their 10% and 90% points. Its count includes its share of the bonds, so a formally empty shell has one too.", "Energies are from the Fermi level, and states are counted down to −12 eV. A shell may have gaps between its marks, so its centre is a mean and needn't be a level. Weight in a distant band can pull a mark far out, and the centre too.", "Densities of states are of both spins, and are converged to about 5%, except beside narrow peaks and in dips. Those at the Fermi level are averaged over about 0.1 eV, so beside a steep edge they take in its tail.", "The rest of the states lies in shells that aren't named, such as most elements' outer s, or in no orbital, as between the atoms. Most metals' empty p shells aren't projected on, so their neighbours' counts and shares take in part of that weight.", "The remaining notes are on the crystal's structure and ground state.", "Another structure of this formula, one from Alexandria in space group I4/m, lies 20 meV per atom below the crystal.", "r²SCAN can give a metal moments that are too large, or that the real one lacks, and can choose the wrong order."], "structure": {"cell": {"a": 2.574, "b": 3.417, "c": 12.697}, "sites": [["Mn", "2a", 0, 0, 0], ["Ni", "4i", 0, 0, 0.2025], ["Ni", "4i", 0, 0, 0.3948]], "relaxed_in": "r²SCAN", "starting_structure": "a calculated one from the Alexandria database"}, "values": {"filled_shells": {"Mn 3d": {"electrons_per_atom": 5.7, "centre_eV": -2.68, "lower_mark_eV": -4.7, "upper_mark_eV": -0.9}, "Ni 3d": {"electrons_per_atom": 8.8, "centre_eV": -2.3, "lower_mark_eV": -4.2, "upper_mark_eV": -0.8}}, "states_at_the_fermi_level_per_eV_per_atom": 0.69, "mean_states_per_eV_per_atom_in_ranges_from_the_fermi_level": {"−1.5 to 0 eV": 1.66, "−0.3 to 0 eV": 0.64, "0 to 0.3 eV": 0.86, "0 to 1.5 eV": 0.63}, "shares_at_the_fermi_level_percent": {"Ni 3d": 82, "Mn 3d": 5, "the rest": 13}, "states_at_the_fermi_level_per_eV_per_atom_of_its_element": {"Mn 3d": 0.19, "Ni 3d": 0.71}}, "ground_state": {"method": "r²SCAN", "program": "our DFT code", "energy_above_hull_meV_per_atom": 74, "magnetic_order": "ferromagnetic"}, "notes_on_the_results": {"notes": ["Within 1.5 eV of the Fermi level the density of states, per eV and atom and averaged over about 0.1 eV, is highest (2.88) at −1.15 eV. Within 1.5 eV of the Fermi level it is lowest (0.42) at +1.25 eV."]}, "run_times": {"this_property": ["Our DFT code, r²SCAN single point with density of states (5 atoms, 14×14×14 k-mesh, 26×26×26 k-mesh for the density of states, spin-polarised): 93 s on 16 vCPUs (AMD EPYC)."]}}